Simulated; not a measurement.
{"formula": "NbO(AsO4)", "space_group": "P4/n", "property": "point defect", "of": {"defect": "interstitial Nb"}, "method": {"name": "HSE06 supercell at one k-point, with the atoms held where r²SCAN left them after a search in PBEsol, and corrected for its size", "program": "VASP 6.6.1, with our DFT code for the band gap and the permittivities, and pydefect 0.10.1 for the correction"}, "notes": ["Charges from +5 to +1 were calculated, in a supercell of 84 atoms whose images lie 10.1 Å apart. There, at one mean-value k-point, away from Γ, VASP relaxed 15 defect structures with PBEsol, and then, with r²SCAN, the best at each charge that the defect held. A relaxation stops, often at its first step in the second functional, once it is predicted to gain under 4 meV more in the first or 8 meV in the second, and that gain is counted. One that runs out of steps may have up to 50 meV left. The size correction (after Kumagai and Oba) uses a static permittivity of 7.8 to 16.2 by axis.", "VASP then ran HSE06 on five of the defect's structures and on the perfect cell, with the atoms held. Those are the states that were stable in r²SCAN or might become so, with any other spin that lay lowest in PBEsol but that neither of the two could hold, and the hybrid hasn't tested any other charge. The valence-band top is the perfect cell's highest level, moved by r²SCAN's step from its k-point to the true top, and the gap of 4.8 eV is HSE06's by our DFT code.", "Each charge's spin was chosen at a k-point that splits degenerate levels, and in PBEsol unless another came close there, so a higher one may be the true one. Only its likeliest places were calculated, so a lower one may have been missed. Only the nearest neighbours are listed, so longer bonds may be left out.", "In such a compound of Nb, HSE06's gap may be too wide as well as too narrow, and the levels' depths err with it.", "The remaining notes are on the crystal's structure and ground state.", "In a wide-gap oxide of Ti, V, Nb, Ta, Mo or W, the gap in r²SCAN is typically 0 to 15% below the measured edge of absorption, by our tests."], "caution": "Some of these results are doubtful; see the notes after them.", "structure": {"origin_choice": 2, "cell": {"a": 6.569, "c": 4.083}, "sites": [["Nb", "2c", 0.25, 0.25, 0.2932], ["As", "2a", 0.25, 0.75, 0], ["O", "2c", 0.25, 0.25, 0.7257], ["O", "8g", 0.0464, 0.6974, 0.7675]], "relaxed_in": "r²SCAN", "starting_structure": "a calculated one, made by putting other elements into a structure from the Materials Project or the Crystallography Open Database and relaxing it with the learned potential PET-OMat"}, "values": {"host_band_gap_eV": 4.83, "stable_charges": null, "transition_levels": [{"charges": "+5/+1", "above_valence_band_eV": 2.61, "below_conduction_band_eV": 2.22}, {"charges": "+1/0", "above_valence_band_eV": null, "below_conduction_band_eV": null}]}, "ground_state": {"method": "r²SCAN", "program": "our DFT code", "energy_above_hull_meV_per_atom": 0, "magnetic_order": "none"}, "notes_on_the_results": {"notes": ["The study in r²SCAN has these doubts. No charge more negative than +1 was calculated. The defect may rearrange again to take more carriers, so which of those are stable isn't known. The hybrid ran only on its structures, so a level beside a charge of 0 isn't settled here either.", "As the Fermi level rises through the gap, the defect's charge seems to go from +5 to +1, then 0. (+5/+1) lies 2.61 eV above the valence-band top and 2.22 eV below the conduction-band bottom. It takes more than one electron at once (negative U), and there the charge +4 lies 0.61 eV higher, +3 lies 0.53 eV higher and +2 lies 0.24 eV higher. (+1/0) isn't settled: at a charge of 0, its electron might trap itself in so polar a crystal, and no distortion that would trap it was calculated. It isn't known whether the defect can turn negative.", "Counting from the valence-band top, the study from r²SCAN's energies, in the same gap, has (+5/+1) at 2.53 eV; (+1/0) not settled. Not all of that study's levels are settled.", "At a charge of +1, it has 6 O at 1.88 to 2.15 Å, and one As atom has moved 1.7 Å away from it. At a charge of +5, it has 6 O at 1.89 to 2.23 Å, and one As atom has moved 1.4 Å away from it.", "Where Nb has a partly filled d or f shell, its levels are less sure, since its structures and spins come from semilocal functionals, and a hybrid too can misplace such a shell. At a charge of +5 the correction for the cell's size is 3.2 eV. It takes the charge as a point, and hasn't been tested here at so high a charge, so what rests on that state is less sure than usual. Not every starting structure settled in the search for a distortion that traps an electron at a charge of +5, so a lower state at a charge of +4 may have been missed."], "on_the_method": {"known_error": "This sort of defect wasn't checked systematically, but donors' levels deeper than 0.1 eV were 0.3 eV from measured ones on average, and anion vacancies' 0.5 eV."}}, "run_times": {"this_property": ["Our DFT code, r²SCAN single point (14 atoms, 48 k-points): 6 s on 4 vCPUs (AMD EPYC).", "Our DFT code, HSE06 single point with band energies (14 atoms, 45 k-points, bands at 2 k-points): 24 s on 16 vCPUs (Intel Xeon).", "Our DFT code, r²SCAN single point with band energies (14 atoms, 128 k-points, bands at 4 k-points): 11 s on 4 vCPUs (Intel Xeon).", "Our DFT code, r²SCAN DFPT Γ-point phonons, permittivity and Born charges with their ground state (14 atoms, 48 k-points, further k-points of its own for the field's response): 87 s on 4 vCPUs (AMD EPYC).", "pydefect, finite-size charge corrections, 31 runs: 2 to 6 s each on 4 vCPUs, summing to 83 s.", "Its runs, timed or not, include those on the perfect crystal, and the semilocal search for the defect's structures."]}}